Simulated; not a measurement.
{"formula": "CdCr2Se4", "space_group": "Fd-3m", "property": "the band gap in LAK, TASK, mTASK or HLE17, semilocal stand-ins for a hybrid", "method": {"name": "a meta-GGA made for gaps, starting from the crystal as relaxed in r²SCAN", "program": "VASP 6.6.1", "settings": {"functional": "mTASK"}, "run_in": "mTASK", "in_general": "Each meta-GGA is self-consistent on the ground state's structure and magnetic order, without spin–orbit coupling. In our tests against measured gaps, mean errors for s–p semiconductors and wide-gap insulators were: TASK +0.1 and −0.5 eV, mTASK +0.4 and +0.5, LAK −0.2 and −2.4, HLE17 −0.3 and −1.7, and r²SCAN −0.6 and −2.5. All were low for oxides with empty d shells, and TASK averaged −0.7 in oxides and fluorides. VASP gives the levels, and our own scripts find the band edges. Any check in GPAW calls Libxc through a wrapper of our own for LAK and HLE17, and makes some of its PAW files afresh."}, "structure": {"origin_choice": 2, "cell": {"a": 10.81}, "sites": [["Cd", "8a", 0.125, 0.125, 0.125], ["Cr", "16d", 0.5, 0.5, 0.5], ["Se", "32e", 0.2646, 0.2646, 0.2646]], "relaxed_in": "r²SCAN", "starting_structure": "a measured one from the Crystallography Open Database"}, "values": {"band_gap_in_mTASK_in_eV": 0.71, "excess_of_the_least_direct_gap_over_the_band_gap_in_mTASK_in_eV": 0.39}, "notes_on_the_results": {"notes": ["Band gap in mTASK, by VASP, on the structure and in the magnetic order that r²SCAN gave: 0.71 eV, indirect, from Γ to a point near k = (0.86, 0, 0). Both edges belong to the majority spin. The least direct gap within one spin is 1.10 eV, at a point near k = (0.67, 0, 0). Here k is in the reciprocal axes of the conventional cell.", "Band gap in r²SCAN itself, by our DFT code in the ground state: 0.88 eV, indirect, from Γ to a point near k = (0.86, 0, 0).", "Moments within atomic spheres in mTASK: Cr 3.25 μB (r²SCAN has 2.96), Se 0.23 μB (r²SCAN has 0.10)."]}, "run_times": {"this_calculation": ["VASP, mTASK ground state and band-edge search, including its r²SCAN start (14 atoms, 4×4×4 k-mesh, spin-polarised): 17 min on 16 vCPUs (Intel Xeon)."]}}